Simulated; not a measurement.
{"series": "P on Sc's site in different crystals", "what_changes": "the host, in order of its band gap", "about": "These values are gathered from the members' own records, and the series may have further members that aren't given here. A pair of members is compared in the methods that have both. The methods disagree on it if two put it in opposite orders, each by more than any stated margin, and it's otherwise too close to tell if one is within that margin. Signs are counted likewise. A percentage is null where the mean size is within the margin. Agreement between methods doesn't show that they're right.", "quantities": [{"quantity": "the donor level, at which it stops being positive, in eV below the conduction-band bottom", "methods_and_checks": ["Each member is one guest atom in a supercell at one k-point, corrected for the cell's size, and usually by a larger cell in r²SCAN, which in narrow gaps has four. With VASP its structures were searched for in PBEsol and relaxed in r²SCAN, with rVV10 where that is named. The hybrids HSE06 and DD-RSH-CAM, in our DFT code, start mainly from those and from each other's, and r²SCAN's levels are set against HSE06's band edges, so the three aren't independent. Spin–orbit coupling is left out. Where an element has several sites, members may be on different ones. A value that isn't settled is left out, and the members' own records have further doubts. On 104 measured levels r²SCAN was 14% of the gap off on average, which passed our mark. It missed on 3d metals on a site and in Ge. On 105 measured levels HSE06 was 13% of the gap off on average, which passed our mark. It missed on 3d metals on a site, on interstitials and in Ge. On 98 measured levels DD-RSH-CAM was 16% of the gap off on average, which passed our mark. It missed on 3d metals on a site, on interstitials, in Ge, on single acceptors, on interstitial hydrogen and on 3d metals. The tests of the method as it's run here weren't blind: the calculation, and our rules for which values count, were refined after results on those cases had been seen, though nothing was fitted to them. In earlier blind tests against measurement, all three passed our mark on hydrogen and missed it on single donors, and r²SCAN passed it on 3d metals and missed it on single acceptors. A level in the gap is never negative, so the tally of signs says nothing here."], "members": [{"member": "Sc2O3 (Ia-3)", "note": "It is (+2/0) in each method.", "r²SCAN": 2.17, "HSE06": 2.16, "DD-RSH-CAM": 2.95}, {"member": "ScAl7N8 (Cm)", "note": "It is (+2/0) in each method.", "r²SCAN": 1.04, "HSE06": 1.09, "DD-RSH-CAM": 1.17}], "agreement": {"margin": 0.05, "all methods": {"on_each_member's_sign": {"agree": 2, "disagree": 0}, "on_each_pair's_order": {"agree": 1, "disagree": 0}}, "HSE06 against r²SCAN": {"on_each_member's_sign": {"agree": 2, "disagree": 0}, "on_each_pair's_order": {"agree": 1, "disagree": 0}, "mean_difference": 0.02, "mean_absolute_difference_as_percent_of_the_mean_size": 1.9, "mean_absolute_difference_in_changes_between_members_as_percent_of_their_mean_size": 5.3}, "DD-RSH-CAM against r²SCAN": {"on_each_member's_sign": {"agree": 2, "disagree": 0}, "on_each_pair's_order": {"agree": 1, "disagree": 0}, "mean_difference": 0.455, "mean_absolute_difference_as_percent_of_the_mean_size": 28.3, "mean_absolute_difference_in_changes_between_members_as_percent_of_their_mean_size": 57.5}}}, {"quantity": "formation energy from the elements at 0 K, with the Fermi level in mid-gap, in eV", "methods_and_checks": ["The guest comes from its element at 0 K, and any atom that it replaces returns to its own, so no compound limits their chemical potentials. The Fermi level is in the middle of HSE06's gap, and each method has its own lowest charge there. The elements have r²SCAN's structures and magnetic orders in each method, but for weak moments and moves worth under 0.05 eV, and any change that r²SCAN found in a larger supercell is added in each. Unless it's noted otherwise, the r²SCAN and rev-vdW-DF2 values are VASP's, shifted by our DFT code's difference from it on single points in r²SCAN. The HSE06 value comes from the same code and supercells as its levels, with no dispersion forces. The rev-vdW-DF2 value comes from single points in VASP on r²SCAN's structures and spins, at each charge within 0.5 eV of the lowest in r²SCAN. HSE06's and rev-vdW-DF2's formation energies haven't been checked against measurements."], "members": [{"member": "Sc2O3 (Ia-3)", "note": "HSE06's value rests on elemental Sc, and a hybrid is poorly suited to a metal with partly filled d bands.", "r²SCAN": 6.07, "HSE06": 5.77, "rev-vdW-DF2": 6.07}, {"member": "ScAl7N8 (Cm)", "note": "HSE06's value rests on elemental Sc, and a hybrid is poorly suited to a metal with partly filled d bands.", "r²SCAN": 2.31, "HSE06": 2.3, "rev-vdW-DF2": 2.37}], "agreement": {"margin": 0.1, "all methods": {"on_each_member's_sign": {"agree": 2, "disagree": 0}, "on_each_pair's_order": {"agree": 1, "disagree": 0}}, "HSE06 against r²SCAN": {"on_each_member's_sign": {"agree": 2, "disagree": 0}, "on_each_pair's_order": {"agree": 1, "disagree": 0}, "mean_difference": -0.155, "mean_absolute_difference_as_percent_of_the_mean_size": 3.7, "mean_absolute_difference_in_changes_between_members_as_percent_of_their_mean_size": 7.7}, "rev-vdW-DF2 against r²SCAN": {"on_each_member's_sign": {"agree": 2, "disagree": 0}, "on_each_pair's_order": {"agree": 1, "disagree": 0}, "mean_difference": 0.03, "mean_absolute_difference_as_percent_of_the_mean_size": 0.7, "mean_absolute_difference_in_changes_between_members_as_percent_of_their_mean_size": 1.6}}}]}